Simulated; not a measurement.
{"material": "GaN/In₀.₂₅Al₀.₇₅N on Mg₀.₀₆₂₅Zn₀.₉₃₇₅O(0001)", "family": "junctions of wurtzite nitrides and oxides", "design": {"substrate": "Mg0.0625Zn0.9375O", "face": "0001", "first": "GaN", "second": "In0.25Al0.75N"}, "junction": "GaN/In₀.₂₅Al₀.₇₅N on Mg₀.₀₆₂₅Zn₀.₉₃₇₅O(0001)", "substrate": "Mg0.0625Zn0.9375O", "face": "0001", "method": "VASP 6.6.1, with our DFT code for larger cells. Each layer is strained to the substrate's lattice and relaxed in r²SCAN+rVV10. Its band edges are HSE06's, plus the shift that spin–orbit coupling gives the valence edge in r²SCAN. A superlattice of the two, relaxed in r²SCAN, lines them up. An alloy's conduction edge is the centre of its lowest unfolded valley. For the second layer, our DFT code then relaxed the small cell and several random ones of 256 atoms in r²SCAN+rVV10, under the same strain, and calculated their levels in HSE06. The random cells' mean edges take the place of the small cell's. They are lined up with that cell by the mean potential at their atoms. The two programs' energies are matched at the small cell's highest filled and lowest empty levels, and our DFT code's unfolded weights are scaled to match VASP's in the small cell. The superlattice, the spin–orbit shift and the structures that are shown are the small cell's.", "check_against_measurements": {"summary": "Against ten measured wurtzite junctions, all with GaN or ZnO as one side, changes in the barrier for holes were worse than predicting none. That comes from ScAlN on GaN, which missed a second-hand value (Jin et al., 2020, as quoted by Lonergan et al., 2026) by 0.79 eV. Our DFT code gives the same barrier within 0.01, and the cause is unchecked. Scandium was left out of these rules after that was seen. The other nine missed by 0.07 on average, where their measured barriers average only 0.11 and none is over 0.25, so they miss the bar too. Of four barriers for electrons, two came out at about half the measured value, and one at over twice it. Larger barriers are unchecked, and the gaps weren't scored.", "properties": {"barrier for electrons": {"bar": "missed, with only four measured junctions against the six needed, which were 0.18 eV off on barriers that average 0.33", "least_change_taken_as_resolved": "0.35 eV"}, "barrier for holes": {"bar": "missed, with an error in a change of 0.25 eV, or 0.09 without one junction with scandium, where predicting no change has 0.17 and the bar is half of that", "least_change_taken_as_resolved": "0.35 eV"}}, "failed": {"barrier for holes, counting one junction with scandium, which was then left out of the family": "an error in a change of 0.25 eV, against a bar of 0.09 and 0.17 for predicting no change"}}, "limits": "The atoms are at rest and the interfaces abrupt. Each layer is taken as coherent and uniform, whether or not it could be grown so. This method's gaps are mostly too small, by up to about 0.3 eV in cubic III–V compounds, 0.5 in cubic II–VI ones and 0.9 in ZnO, so it can close a narrow gap that is really open. On this polar face the layers' polarisation gives them fields. The barriers are the steps at the interfaces, without those. In the second layer, the small cell lines indium up in a chain, which tends to lift and split its top valence levels. That is why the edges are from larger cells. The splitting and the structures that are shown, the superlattice's too, have the chain, and aren't the random alloy's. The random cells' standard errors are only from the scatter between them, and their edges aren't known to have converged with their size. In the second layer, the highest level of some random cells is a tail state with little of Γ's weight, and their band itself lies lower. The line-up is the mean over two cuts of the alloy's cell, of which the first is shown. The check against measurements was made without the larger cells, so it doesn't test that step.", "definition": "A barrier is the step in energy that a carrier meets in passing from the first layer into the second, as the mean of the superlattice's two interfaces. For electrons it is the second layer's conduction edge less the first's, and for holes the first layer's valence edge less the second's.", "barriers_eV": {"HSE06": {"electrons": 0.11, "holes": 0.385}, "HSE06 with spin–orbit coupling": {"electrons": 0.11, "holes": 0.387}}, "alignment_as_calculated": "of type I, with both carriers in the first layer, though its smaller barrier is near enough to zero for the method's error to change the type", "fields_along_0001_in_the_superlattices_layers_MV_per_cm": [-1.1, 1.5], "first_layer": {"material": "GaN", "cell": "four atoms", "unstrained_a_by_Vegards_law_A": 3.182, "mean_strain_in_plane_percent": 1.48, "strain_along_growth_axis_percent": -0.69, "mean_tensile_stress_in_plane_GPa": 6.4, "mean_bond_lengths_A": {"Ga–N": 1.962}, "band_gap_eV": {"HSE06": 3.029, "HSE06 with spin–orbit coupling": 3.029}, "HSE06_valleys_above_conduction_edge_eV": {"Γ": [-0.0], "U": [2.31, 2.31, 2.31], "M": [3.06, 3.06, 3.06], "K": [3.41]}, "r2SCAN_splitting_of_top_two_valence_bands_eV": 0.082, "structure_before_relaxing": {"cell_A": [[3.229, 0.0, 0.0], [-1.614, 2.796, 0.0], [0.0, 0.0, 5.136]], "symbols": ["Ga", "N", "Ga", "N"], "positions_A": [[0.0, 1.864, 1.284], [0.0, 1.864, 3.21], [1.614, 0.932, 3.852], [1.614, 0.932, 0.642]]}, "structure_after_relaxing": {"cell_A": [[3.229, 0.0, 0.0], [-1.614, 2.796, 0.0], [0.0, 0.0, 5.145]], "symbols": ["Ga", "N", "Ga", "N"], "positions_A": [[0.0, 1.864, 1.273], [0.0, 1.864, 3.229], [1.614, 0.932, 3.846], [1.614, 0.932, 0.657]]}}, "second_layer": {"material": "In0.25Al0.75N", "cell": "one special quasirandom structure of 32 atoms, and 6 random cells of 256 for its edges", "unstrained_a_by_Vegards_law_A": 3.212, "mean_strain_in_plane_percent": 0.53, "strain_along_growth_axis_percent": 0.04, "mean_tensile_stress_in_plane_GPa": 2.7, "mean_bond_lengths_A": {"Al–N": 1.919, "In–N": 2.113}, "band_gap_eV": {"HSE06": 3.525, "HSE06 with spin–orbit coupling": 3.527}, "standard_errors_of_the_random_cells_mean_eV": {"valence_edge": 0.017, "conduction_edge": 0.006, "gap": 0.021}, "small_cells_HSE06_valleys_above_its_own_conduction_edge_eV": {"Γ": [0.0], "U": [1.91, 1.9, 1.9], "K": [2.44], "M": [2.68, 2.65, 2.67]}, "small_cells_r2SCAN_splitting_of_top_two_valence_bands_by_strain_and_its_low_symmetry_eV": 0.094, "small_cells_own_highest_level_above_the_valence_edge_eV": 0.054, "structure_before_relaxing": {"cell_A": [[6.458, 0.0, 0.0], [-3.229, 5.593, 0.0], [0.0, 0.0, 10.279]], "symbols": ["In", "N", "Al", "N", "Al", "N", "Al", "N", "Al", "N", "In", "N", "Al", "N", "Al", "N", "Al", "N", "Al", "N", "In", "N", "Al", "N", "Al", "N", "Al", "N", "In", "N", "Al", "N"], "positions_A": [[0.0, 1.864, 1.285], [0.0, 1.864, 3.212], [1.614, 0.932, 3.855], [1.614, 0.932, 0.642], [0.0, 1.864, 6.425], [0.0, 1.864, 8.352], [1.614, 0.932, 8.994], [1.614, 0.932, 5.782], [-1.614, 4.661, 1.285], [-1.614, 4.661, 3.212], [0.0, 3.729, 3.855], [0.0, 3.729, 0.642], [-1.614, 4.661, 6.425], [-1.614, 4.661, 8.352], [0.0, 3.729, 8.994], [0.0, 3.729, 5.782], [3.229, 1.864, 1.285], [3.229, 1.864, 3.212], [4.844, 0.932, 3.855], [4.844, 0.932, 0.642], [3.229, 1.864, 6.425], [3.229, 1.864, 8.352], [4.844, 0.932, 8.994], [4.844, 0.932, 5.782], [1.614, 4.661, 1.285], [1.614, 4.661, 3.212], [3.229, 3.729, 3.855], [3.229, 3.729, 0.642], [1.614, 4.661, 6.425], [1.614, 4.661, 8.352], [3.229, 3.729, 8.994], [3.229, 3.729, 5.782]]}, "structure_after_relaxing": {"cell_A": [[6.458, 0.0, 0.0], [-3.229, 5.593, 0.0], [0.0, 0.0, 10.316]], "symbols": ["In", "N", "Al", "N", "Al", "N", "Al", "N", "Al", "N", "In", "N", "Al", "N", "Al", "N", "Al", "N", "Al", "N", "In", "N", "Al", "N", "Al", "N", "Al", "N", "In", "N", "Al", "N"], "positions_A": [[0.015, 1.86, 1.23], [0.016, 1.732, 3.329], [1.596, 0.903, 3.853], [1.747, 0.857, 0.578], [-0.006, 1.829, 6.471], [-0.012, 1.839, 8.442], [1.621, 0.911, 9.02], [1.499, 0.845, 5.788], [-1.617, 4.685, 1.228], [-1.723, 4.753, 3.111], [-0.02, 3.755, 3.878], [-0.017, 3.878, 0.603], [-1.639, 4.659, 6.471], [-1.654, 4.655, 8.407], [-0.027, 3.74, 9.012], [-0.121, 3.652, 6.019], [3.219, 1.842, 1.268], [3.217, 1.854, 3.224], [4.862, 0.926, 3.805], [4.711, 0.874, 0.634], [3.237, 1.882, 6.418], [3.227, 1.877, 8.563], [4.821, 0.927, 9.081], [4.979, 0.999, 5.684], [1.607, 4.678, 1.223], [1.723, 4.734, 3.138], [3.248, 3.76, 3.732], [3.234, 3.72, 0.699], [1.671, 4.664, 6.483], [1.627, 4.654, 8.616], [3.235, 3.724, 9.113], [3.388, 3.816, 5.618]]}}, "superlattice_before_relaxing": {"cell_A": [[6.458, 0.0, 0.0], [-3.229, 5.593, 0.0], [0.0, 0.0, 30.91]], "symbols": ["Ga", "N", "Ga", "N", "Ga", "N", "Ga", "N", "Ga", "N", "Ga", "N", "Ga", "N", "Ga", "N", "Ga", "N", "Ga", "N", "Ga", "N", "Ga", "N", "Ga", "N", "Ga", "N", "Ga", "N", "Ga", "N", "Ga", "N", "Ga", "N", "Ga", "N", "Ga", "N", "Ga", "N", "Ga", "N", "Ga", "N", "Ga", "N", "In", "N", "Al", "N", "Al", "N", "Al", "N", "Al", "N", "In", "N", "Al", "N", "Al", "N", "Al", "N", "Al", "N", "In", "N", "Al", "N", "Al", "N", "Al", "N", "In", "N", "Al", "N", "In", "N", "Al", "N", "Al", "N", "In", "N", "Al", "N", "Al", "N", "Al", "N", "Al", "N"], "positions_A": [[-0.0, 1.864, 1.273], [0.0, 1.864, 3.229], [1.614, 0.932, 3.846], [1.614, 0.932, 0.657], [-0.0, 1.864, 6.418], [0.0, 1.864, 8.375], [1.614, 0.932, 8.991], [1.614, 0.932, 5.802], [-0.0, 1.864, 11.564], [0.0, 1.864, 13.52], [1.614, 0.932, 14.136], [1.614, 0.932, 10.947], [-1.614, 4.661, 1.273], [-1.614, 4.661, 3.229], [-0.0, 3.729, 3.846], [-0.0, 3.729, 0.657], [-1.614, 4.661, 6.418], [-1.614, 4.661, 8.375], [-0.0, 3.729, 8.991], [-0.0, 3.729, 5.802], [-1.614, 4.661, 11.564], [-1.614, 4.661, 13.52], [-0.0, 3.729, 14.136], [-0.0, 3.729, 10.947], [3.229, 1.864, 1.273], [3.229, 1.864, 3.229], [4.844, 0.932, 3.846], [4.844, 0.932, 0.657], [3.229, 1.864, 6.418], [3.229, 1.864, 8.375], [4.844, 0.932, 8.991], [4.844, 0.932, 5.802], [3.229, 1.864, 11.564], [3.229, 1.864, 13.52], [4.844, 0.932, 14.136], [4.844, 0.932, 10.947], [1.614, 4.661, 1.273], [1.615, 4.661, 3.229], [3.229, 3.729, 3.846], [3.229, 3.729, 0.657], [1.614, 4.661, 6.418], [1.615, 4.661, 8.375], [3.229, 3.729, 8.991], [3.229, 3.729, 5.802], [1.614, 4.661, 11.564], [1.615, 4.661, 13.52], [3.229, 3.729, 14.136], [3.229, 3.729, 10.947], [0.015, 1.86, 16.666], [0.016, 1.732, 18.766], [1.596, 0.903, 19.29], [1.747, 0.857, 16.015], [-0.006, 1.829, 21.908], [-0.012, 1.839, 23.878], [1.621, 0.911, 24.456], [1.499, 0.845, 21.224], [-1.617, 4.685, 16.664], [-1.723, 4.753, 18.547], [-0.02, 3.755, 19.314], [-0.017, 3.878, 16.039], [-1.639, 4.659, 21.907], [-1.654, 4.655, 23.843], [-0.027, 3.74, 24.448], [-0.121, 3.652, 21.455], [3.219, 1.842, 16.704], [3.217, 1.854, 18.66], [4.862, 0.926, 19.241], [4.711, 0.874, 16.07], [3.237, 1.882, 21.854], [3.227, 1.877, 24.0], [4.821, 0.927, 24.518], [4.979, 0.999, 21.12], [1.607, 4.678, 16.659], [1.723, 4.734, 18.574], [3.248, 3.76, 19.168], [3.234, 3.72, 16.135], [1.671, 4.664, 21.919], [1.627, 4.654, 24.052], [3.235, 3.724, 24.549], [3.388, 3.816, 21.054], [0.015, 1.86, 26.982], [0.016, 1.732, 29.082], [1.596, 0.903, 29.606], [1.747, 0.857, 26.331], [-1.617, 4.685, 26.98], [-1.723, 4.753, 28.863], [-0.02, 3.755, 29.63], [-0.017, 3.878, 26.355], [3.219, 1.842, 27.02], [3.217, 1.854, 28.976], [4.862, 0.926, 29.557], [4.711, 0.874, 26.386], [1.607, 4.678, 26.975], [1.723, 4.734, 28.89], [3.248, 3.76, 29.484], [3.234, 3.72, 26.451]]}, "superlattice_after_relaxing": {"cell_A": [[6.458, 0.0, 0.0], [-3.229, 5.593, 0.0], [0.0, 0.0, 30.91]], "symbols": ["Ga", "N", "Ga", "N", "Ga", "N", "Ga", "N", "Ga", "N", "Ga", "N", "Ga", "N", "Ga", "N", "Ga", "N", "Ga", "N", "Ga", "N", "Ga", "N", "Ga", "N", "Ga", "N", "Ga", "N", "Ga", "N", "Ga", "N", "Ga", "N", "Ga", "N", "Ga", "N", "Ga", "N", "Ga", "N", "Ga", "N", "Ga", "N", "In", "N", "Al", "N", "Al", "N", "Al", "N", "Al", "N", "In", "N", "Al", "N", "Al", "N", "Al", "N", "Al", "N", "In", "N", "Al", "N", "Al", "N", "Al", "N", "In", "N", "Al", "N", "In", "N", "Al", "N", "Al", "N", "In", "N", "Al", "N", "Al", "N", "Al", "N", "Al", "N"], "positions_A": [[-0.009, 1.823, 1.246], [-0.007, 1.839, 3.211], [1.611, 0.927, 3.83], [1.62, 0.909, 0.591], [-0.002, 1.862, 6.397], [0.002, 1.864, 8.359], [1.613, 0.931, 8.98], [1.615, 0.929, 5.789], [0.005, 1.869, 11.575], [0.005, 1.874, 13.555], [1.651, 0.93, 14.108], [1.615, 0.936, 10.943], [-1.648, 4.657, 1.275], [-1.637, 4.656, 3.229], [-0.006, 3.716, 3.801], [-0.008, 3.722, 0.808], [-1.612, 4.655, 6.397], [-1.61, 4.661, 8.36], [0.002, 3.726, 8.979], [-0.002, 3.722, 5.773], [-1.614, 4.66, 11.545], [-1.617, 4.66, 13.504], [0.008, 3.765, 14.133], [0.005, 3.728, 10.942], [3.222, 1.859, 1.221], [3.223, 1.86, 3.194], [4.835, 0.927, 3.832], [4.821, 0.908, 0.584], [3.227, 1.857, 6.413], [3.23, 1.86, 8.37], [4.849, 0.931, 8.978], [4.838, 0.929, 5.79], [3.236, 1.875, 11.535], [3.238, 1.884, 13.486], [4.821, 0.929, 14.119], [4.854, 0.936, 10.941], [1.631, 4.657, 1.275], [1.624, 4.657, 3.229], [3.223, 3.716, 3.846], [3.22, 3.722, 0.547], [1.608, 4.655, 6.397], [1.613, 4.66, 8.36], [3.231, 3.73, 8.965], [3.227, 3.719, 5.801], [1.625, 4.661, 11.546], [1.63, 4.662, 13.504], [3.235, 3.729, 14.153], [3.234, 3.734, 10.922], [0.018, 1.862, 16.663], [0.023, 1.741, 18.77], [1.602, 0.913, 19.299], [1.769, 0.874, 16.048], [-0.001, 1.835, 21.922], [-0.014, 1.841, 23.891], [1.616, 0.911, 24.477], [1.502, 0.85, 21.233], [-1.606, 4.697, 16.672], [-1.718, 4.761, 18.557], [-0.012, 3.764, 19.321], [0.012, 3.898, 16.095], [-1.635, 4.664, 21.922], [-1.654, 4.657, 23.856], [-0.031, 3.739, 24.469], [-0.118, 3.658, 21.462], [3.234, 1.856, 16.722], [3.231, 1.866, 18.674], [4.874, 0.939, 19.262], [4.712, 0.873, 16.069], [3.238, 1.886, 21.872], [3.223, 1.876, 24.015], [4.819, 0.928, 24.528], [4.983, 1.006, 21.138], [1.628, 4.691, 16.693], [1.739, 4.748, 18.597], [3.259, 3.769, 19.192], [3.237, 3.73, 16.141], [1.672, 4.669, 21.934], [1.623, 4.654, 24.066], [3.233, 3.726, 24.559], [3.392, 3.821, 21.074], [-0.001, 1.85, 27.016], [-0.009, 1.716, 29.125], [1.61, 0.912, 29.596], [1.735, 0.853, 26.354], [-1.633, 4.678, 27.005], [-1.751, 4.741, 28.896], [-0.009, 3.764, 29.604], [-0.027, 3.872, 26.378], [3.216, 1.845, 27.022], [3.214, 1.857, 28.965], [4.826, 0.91, 29.584], [4.704, 0.872, 26.39], [1.607, 4.677, 26.978], [1.728, 4.736, 28.881], [3.216, 3.742, 29.524], [3.229, 3.718, 26.453]]}, "run_times": ["r²SCAN+rVV10 relaxation of the 32-atom cell in our DFT code (32 atoms): 23 s on 16 vCPUs (Intel Xeon).", "HSE06 levels of the 32-atom cell in our DFT code (32 atoms): 22 s on 16 vCPUs (Intel Xeon).", "r²SCAN+rVV10 relaxation of a random cell of 256 atoms in our DFT code, 6 runs (256 atoms): 117 to 287 s each on 32 vCPUs (AMD EPYC, Intel Xeon).", "HSE06 levels of a random cell of 256 atoms in our DFT code, 6 runs (256 atoms): 98 to 192 s each on 32 vCPUs (AMD EPYC, Intel Xeon)."]}